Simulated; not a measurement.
{"formula": "VCo6Ga5", "space_group": "Cmmm", "property": "magnetic ground state among collinear orders", "method": {"name": "r²SCAN", "program": "dft", "known_error": "On metals of V to Ni other than oxides and halides in our tests, it told rightly whether a magnet has a net moment or is an antiferromagnet in 82 of 96, made strong magnets' net moments 14% too large on average, and gave moments to 13 of 22 that have no magnetic order. Its competing phases and elements may have used any of our builds. Put on one zero, their energies agreed within 0.13 meV per atom in nine of ten, but about one magnetic run in fifty ended in another state."}, "notes": ["The moments are spins alone, and a site's is that within a sphere whose radius is about 0.4 of its atom's shortest bond.", "A label such as Co1 counts that element's sites, in the structure's order.", "r²SCAN puts the magnetic metals Cr, Fe and Co too low in energy beside many of their compounds, so one that has been made can seem unstable, most of all where that element is among its competing phases.", "Plain r²SCAN's moments in the antiferromagnetic metals that we tested were about right where the measured ones are large, but 1 to 2 μB too high where those are about 2 μB or less. Plain r²SCAN also gives moments, small or large, to many metals that have no magnetic order."], "caution": "Some of these results are doubtful; see the notes after them.", "structure": {"cell": {"a": 4.029, "b": 12.066, "c": 5.79}, "sites": [["V", "2a", 0, 0, 0], ["Co", "4l", 0, 0.5, 0.2462], ["Co", "8n", 0, 0.1652, 0.2477], ["Ga", "2d", 0, 0, 0.5], ["Ga", "4i", 0, 0.3351, 0], ["Ga", "4j", 0, 0.3332, 0.5]], "relaxed_in": "r²SCAN", "starting_structure": "a calculated one from the Alexandria database"}, "values": {"magnetic_order": "antiferromagnetic", "kind_of_order_is_decided_in_this_method": true, "net_moment_μB_per_formula_unit": 0.0, "site_moments_μB": {"Co1": [1.04, -1.04], "Co2": [0.92, -0.92]}, "list_of_orders": [{"order": "the ground state's order (spins opposed in none of the Co1–Co1 pairs at 2.81 Å, half of the Co1–Co2 pairs at 2.85 Å, none of the Co2–Co2 pairs at 2.87 Å, none of the Co1–Co1 pairs at 2.89 Å and half of the Co2–Co2 pairs at 2.89 Å)", "energy_meV_per_magnetic_atom": -4.0}, {"order": "spins opposed in all of the Co1–Co1 pairs at 2.81 Å, none of the Co1–Co2 pairs at 2.85 Å, all of the Co2–Co2 pairs at 2.87 Å, all of the Co1–Co1 pairs at 2.89 Å and none of the Co2–Co2 pairs at 2.89 Å", "energy_meV_per_magnetic_atom": -3.3}, {"order": "spins opposed in all of the Co1–Co1 pairs at 2.81 Å, none of the Co1–Co2 pairs at 2.85 Å, none of the Co2–Co2 pairs at 2.87 Å, none of the Co1–Co1 pairs at 2.89 Å and none of the Co2–Co2 pairs at 2.89 Å", "energy_meV_per_magnetic_atom": -2.0}, {"order": "parallel spins (0.7 μB on Co)", "energy_meV_per_magnetic_atom": 0}]}, "ground_state": {"method": "r²SCAN", "program": "dft", "energy_above_hull_meV_per_atom": 10}, "notes_on_the_results": {"notes": ["By their coarse meshes of k-points, the list's energies can be several meV off.", "Spins are opposed in half of the Co1–Co2 pairs at 2.83 Å and in none of the Co1–Co1 pairs at 2.85 Å. The spins form alternating (110) layers, 1.3 Å apart.", "This is the lowest state found from 36 collinear starts. The list's distances and energies, per Co, are from rougher runs with fewer k-points, on the structure relaxed from parallel spins. With the two compared states relaxed and with the full k-points, this state lies 14.1 meV per Co below parallel spins. The list leaves out further states, from +14.2 up.", "In its magnetic order, a distortion strains the crystal by up to 1.8%, which is averaged out in the structure that is given."]}}